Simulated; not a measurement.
{"series": "Guests making the same hops into vacancies of amorphous Ru₇₂B₂₈, in which only the guest changes", "guest": "Na", "host": "amorphous Ru₇₂B₂₈", "what": "One Na atom on a site of Ru, hopping into a vacancy of that site's element beside it. A real glass needn't diffuse by vacancies, which can close up, above all when it's warm.", "method": "Plane-wave PAW DFT in our DFT code, in neutral cells at the host's own lattice, with a Gaussian smearing of 0.1 eV and no vibrational terms. r²SCAN relaxed the atoms to about 0.025 eV/Å, and ran climbing-image elastic bands to 0.06, at the one k-point (¼, ¼, ¼) and without the program's default test that a top has only one unstable direction. Its energies are single points with a search for lower electronic states, on a shifted 2×2×2 mesh, with a smooth cutoff centred on 510 eV, and are extrapolated to no smearing. PBEsol and RPBE have the same structures, scaled to the host's volume in that functional, with no relaxation or search of their own, so a very low barrier can come out negative. They start from r²SCAN's state, or for a foreign guest from V to Ni afresh, with a moment on it.", "search": "The learned potential PET-MAD-S 1.6 tried 24 random vacancies, each with up to three of its nearest like atoms. 24 stayed open at both ends of a hop with a barrier, and each took its easiest such hop. r²SCAN ran 12 of them for the host's own atom, and these are among those that it confirmed. So they aren't a fair sample of all its sites, and probably favour that atom over a guest. A guest starts from that atom's band. The potential also relaxed three bowed paths for it, and r²SCAN ran the lowest that went another way, if that was about as low. Other neighbours' hops, and the vacancy's way back round the guest, weren't tried.", "definitions": "The substitution energy is that of exchanging a host atom for the guest, with both elements as reservoirs. It and the binding count from any lower state to which the host relaxed once its atom was put back (host_settled_by_eV). A vacancy's formation energy is against its own element too. The binding is positive where the guest makes the vacancy cheaper to form. The barrier is the path's top over its start. The activation over the host's own atom is the guest's barrier, less that atom's on the same hop and less the binding. An element's reference is its crystal, relaxed in each functional: body-centred cubic Na; hexagonal close-packed Ru. A rate is (kT/h) exp(−barrier/kT), with that prefactor assumed, for a guest that is already at the start. It ignores the hop back, and so is no rate of diffusion. Neighbours lie within 0.45 Å of the sum of the two covalent radii. Charges and volumes are Bader's, and are null where the program warned of unstable basins at or beside the guest, and for Be, whose charges proved erratic. Moments are Hirshfeld's, and in a host that is otherwise no magnet a small one on the cell alone may be an artefact. atoms_near lists those within 3.6 Å of the guest, by their x, y and z from it in Å. band is at the one k-point, and gives each image's distance of the guest from its start in Å, and its energy in eV. Of the other bands, an unfinished one was usually stopped as too high, so its top is no saddle, and one to no well ends under 0.05 eV below its top. band's_warnings are the program's own codes. estimated_change_at_a_relaxed_volume_eV comes from the pressures and the bulk modulus, and isn't included in any value.", "lab_check": "This missed its check. In 16 cases in Pd–Cu–Si and Fe–Ni–B glasses, changes between guests in the main method's mean activation over the host's own atom were set against those in measured activation energies of diffusion (as tabulated by Faupel et al., Rev. Mod. Phys., 2003). They were off by a mean of 0.92 eV, or 105% of their measured size, and 20 of the 45 over 0.3 eV had the right sign. No barrier, binding, substitution energy or vacancy's energy was checked by itself.", "known_errors": "Sites differ, and one guest's barriers in one host scatter by a median 60% of their mean. A missed path leaves a barrier too high. Twice as many bowed paths from another seed moved 48 barriers by a mean of 0.000 eV (0.0% of their mean size). Going from the one k-point to the mesh moved 1309 barriers of voids and vacancies by a mean of 0.05 eV (5% of their mean size), and a 3×3×3 mesh then moved 16 voids' barriers by a mean of 0.02 eV (1% of their mean size). VASP's r²SCAN, on the same structures, differed from 23 barriers by a mean of 0.005 eV (0.5% of their mean size). The test of a top's order left 13 voids' barriers unchanged, 12 of them in metallic glasses. Three more, in trial cells of nitrides, gave no comparison, as the repeat found a lower start. No larger cell was tried.", "the_host": {"cells": "3 periodic cells with no surface, chosen from four or five for a low energy and no strong Bragg peak, though so small a cell can be partly ordered or demixed. Learned potentials quenched them from the melt (NEP89, under 1 GPa, at about 10, 40 and 600 K/ps). The learned PET-MAD-S 1.6 annealed each briefly and kept whichever of 270 or more local disturbances, swaps of unlike atoms among them, lowered it, and r²SCAN relaxed it to about zero stress. Such a glass can still settle further, and a deposited film can be more porous, less pure or crystalline.", "atoms_in_a_cell": {"B": 30, "Ru": 78}, "in_r²SCAN_without_spin": {"density_g_cm3": 10.73, "one_cell's_rough_bulk_modulus_GPa": 310, "states_at_the_Fermi_level_per_eV_and_atom": 0.76, "mean_Bader_charges_e": {"B": -0.12, "Ru": 0.05}}}, "over_the_hops": {"on_Ru_sites": {"substitution_energy_eV": {"count": 4, "mean": {"r²SCAN": 1.91, "PBEsol": 2.24, "RPBE": 2.11}, "r²SCAN's_range": [1.48, 2.39], "r²SCAN's_standard_error": 0.19, "methods'_agreement_beyond_0.05_eV": {"on_each_member's_sign": {"agree": 4, "disagree": 0}, "on_each_pair's_order": {"agree": 6, "disagree": 0}}}, "binding_to_the_vacancy_eV": null, "barrier_eV": null, "activation_over_the_host's_own_atom_eV": null}}, "hops": [{"hop": 1, "cell": 1, "between_sites_of": "Ru", "no_barrier": "From both sites the guest relaxed to within 1 Å of one place, so it makes no hop between them.", "no_binding": "The guest's places with and without the vacancy are 1.8 Å apart, so the difference between two sites might count as binding.", "doubts": ["At the start, the guest lies over 1 Å from its place in the hop of the host's own atom."], "substitution_energy_eV": {"r²SCAN": 2.02, "PBEsol": 2.33, "RPBE": 2.22}, "barrier_of_the_host's_own_atom_eV": {"r²SCAN": 0.53, "PBEsol": 0.41, "RPBE": 0.45}, "vacancy's_formation_energy_with_no_guest_eV": {"r²SCAN": 1.32, "PBEsol": 1.59, "RPBE": 1.26}, "in_r²SCAN": {"with_no_vacancy": {"distance_from_the_site_Å": 0.3, "neighbours": {"B": {"count": 3, "shortest_Å": 2.36, "mean_Å": 2.47}, "Ru": {"count": 12, "shortest_Å": 2.69, "mean_Å": 2.94}}, "charge_e": 0.75, "volume_Å³": 6.3, "moment_μB": 0.0}, "at_the_start": {"neighbours": {"B": {"count": 3, "shortest_Å": 2.49, "mean_Å": 2.71}, "Ru": {"count": 13, "shortest_Å": 2.78, "mean_Å": 3.14}}, "charge_e": 0.79, "volume_Å³": 7.4, "moment_μB": 0.0, "atoms_near": "B 0.41 1.81 1.67; B -1.36 -2.17 0.99; Ru -2.40 -1.27 -0.61; Ru -0.81 1.48 -2.30; Ru 1.29 -0.41 2.54; B 0.39 -2.42 1.50; Ru -0.58 -1.39 -2.46; Ru 2.39 1.54 0.69; B -1.63 2.51 -0.59; Ru 2.29 -1.96 0.64; Ru 0.50 3.06 -0.10; Ru -0.15 -3.09 -0.51; B 2.15 -2.00 -1.49; Ru 2.04 1.78 -1.87; Ru -1.03 1.08 3.06; Ru 1.62 -0.49 -3.00; Ru -2.84 -0.37 1.95; Ru -3.28 1.17 -0.68; Ru 3.41 -0.29 -1.03"}}}, {"hop": 2, "cell": 1, "between_sites_of": "Ru", "no_barrier": "From both sites the guest relaxed to within 1 Å of one place, so it makes no hop between them.", "no_binding": "The guest's places with and without the vacancy are 1.2 Å apart, so the difference between two sites might count as binding.", "doubts": ["At the start, the guest lies over 1 Å from its place in the hop of the host's own atom."], "substitution_energy_eV": {"r²SCAN": 1.48, "PBEsol": 1.84, "RPBE": 1.7}, "barrier_of_the_host's_own_atom_eV": {"r²SCAN": 0.56, "PBEsol": 0.57, "RPBE": 0.46}, "vacancy's_formation_energy_with_no_guest_eV": {"r²SCAN": 1.85, "PBEsol": 2.08, "RPBE": 1.79}, "in_r²SCAN": {"with_no_vacancy": {"distance_from_the_site_Å": 0.2, "neighbours": {"B": {"count": 3, "shortest_Å": 2.47, "mean_Å": 2.6}, "Ru": {"count": 11, "shortest_Å": 2.58, "mean_Å": 2.82}}, "charge_e": 0.74, "volume_Å³": 6.2, "moment_μB": 0.0}, "at_the_start": {"neighbours": {"B": {"count": 4, "shortest_Å": 2.47, "mean_Å": 2.69}, "Ru": {"count": 11, "shortest_Å": 2.77, "mean_Å": 3.09}}, "charge_e": 0.79, "volume_Å³": 7.3, "moment_μB": 0.0, "atoms_near": "B -1.64 -1.06 -1.52; B 2.42 0.48 0.90; B 1.74 -1.08 1.83; Ru -0.68 -0.65 2.61; Ru -0.13 0.29 -2.78; Ru 1.72 2.12 -0.67; B 1.83 -0.17 -2.28; B -2.19 0.53 -1.96; Ru -1.73 -2.40 0.43; Ru 1.00 2.15 1.83; B 1.09 -2.89 -0.61; Ru -3.13 -0.31 -0.19; Ru -2.23 1.43 1.77; Ru 0.59 -2.78 1.48; Ru -0.28 -2.51 -2.08; Ru 2.75 -1.81 0.16; Ru -2.35 2.40 -0.86; B -0.62 1.44 3.24"}}}, {"hop": 3, "cell": 2, "between_sites_of": "Ru", "no_barrier": "From both sites the guest relaxed to within 1 Å of one place, so it makes no hop between them.", "no_binding": "The guest's places with and without the vacancy are 1.9 Å apart, so the difference between two sites would count as binding.", "doubts": ["At the start, the guest lies over 1 Å from its place in the hop of the host's own atom."], "substitution_energy_eV": {"r²SCAN": 1.76, "PBEsol": 2.07, "RPBE": 1.98}, "barrier_of_the_host's_own_atom_eV": {"r²SCAN": 0.37, "PBEsol": 0.34, "RPBE": 0.35}, "vacancy's_formation_energy_with_no_guest_eV": {"r²SCAN": 1.36, "PBEsol": 1.6, "RPBE": 1.32}, "in_r²SCAN": {"with_no_vacancy": {"distance_from_the_site_Å": 0.1, "neighbours": {"B": {"count": 2, "shortest_Å": 2.38, "mean_Å": 2.63}, "Ru": {"count": 13, "shortest_Å": 2.54, "mean_Å": 2.88}}, "charge_e": 0.74, "volume_Å³": 6.1, "moment_μB": 0.0}, "at_the_start": {"neighbours": {"B": {"count": 4, "shortest_Å": 2.37, "mean_Å": 2.48}, "Ru": {"count": 11, "shortest_Å": 2.61, "mean_Å": 2.98}}, "charge_e": 0.78, "volume_Å³": 6.7, "moment_μB": 0.0, "atoms_near": "B -1.49 1.85 0.04; B 0.65 1.11 -2.05; B -2.40 0.38 -0.25; Ru 2.22 -1.20 0.70; Ru 0.13 -1.40 2.27; B -0.22 -0.33 -2.67; Ru 0.04 -2.89 0.10; Ru -1.60 1.31 -2.04; Ru 2.58 1.23 -0.53; Ru -2.15 0.48 1.92; Ru 1.93 -0.71 -2.14; Ru 0.28 2.88 -0.74; Ru -2.25 -1.87 0.97; Ru -2.66 -1.20 -1.65; Ru -0.27 -2.44 -2.51; Ru 1.98 0.25 2.98; Ru -1.07 2.97 1.72"}}}, {"hop": 4, "cell": 3, "between_sites_of": "Ru", "no_barrier": "The guest hardly rests at its start, as its path rises by under 0.05 eV, on the band or in the single points.", "no_binding": "The pair falls from its start with hardly any barrier, so that is no resting place.", "substitution_energy_eV": {"r²SCAN": 2.39, "PBEsol": 2.74, "RPBE": 2.55}, "barrier_of_the_host's_own_atom_eV": {"r²SCAN": 1.7, "PBEsol": 1.74, "RPBE": 1.56}, "vacancy's_formation_energy_with_no_guest_eV": {"r²SCAN": 1.11, "PBEsol": 1.45, "RPBE": 1.13}, "in_r²SCAN": {"with_no_vacancy": {"distance_from_the_site_Å": 0.1, "neighbours": {"B": {"count": 4, "shortest_Å": 2.38, "mean_Å": 2.45}, "Ru": {"count": 10, "shortest_Å": 2.55, "mean_Å": 2.8}}, "charge_e": 0.75, "volume_Å³": 6.1, "moment_μB": 0.0}, "at_the_start": {"neighbours": {"B": {"count": 5, "shortest_Å": 2.4, "mean_Å": 2.6}, "Ru": {"count": 10, "shortest_Å": 2.46, "mean_Å": 2.98}}, "charge_e": 0.77, "volume_Å³": 6.8, "moment_μB": 0.0, "atoms_near": "B -0.16 0.59 -2.33; Ru -1.53 -1.03 1.64; B 1.42 -0.26 -2.06; B 2.18 0.98 0.82; B 0.53 -1.70 1.88; Ru 1.10 1.96 -1.35; Ru -2.13 -1.54 -1.08; Ru 0.42 2.35 1.58; B -1.00 2.06 -1.86; Ru 1.63 -2.25 -1.26; Ru -0.33 -3.04 0.38; Ru 2.55 -1.02 1.39; Ru 0.39 0.09 3.12; Ru 3.08 0.26 -0.97; Ru -2.03 1.26 2.47"}}}], "run_times": ["r²SCAN relaxations and elastic bands in our DFT code, for a hop into a vacancy, 4 runs (107 atoms): 33 to 49 s each on one H200.", "searches for lower electronic states, and single points in r²SCAN, PBEsol and RPBE, in our DFT code, 4 runs (107 atoms): 2,518 to 3,201 s each on 16 vCPUs (AMD EPYC, Intel Xeon).", "a search for paths on the learned potential PET-MAD-S 1.6, 4 runs (107 atoms): 44 to 104 s each on 4 vCPUs (AMD EPYC, Intel Xeon).", "r²SCAN relaxations and elastic bands in our DFT code, for a hop into a vacancy, 4 runs (107 atoms): 16 to 41 s each on one H100.", "searches for lower electronic states, and single points in r²SCAN, PBEsol and RPBE, in our DFT code, 9 runs (107 to 108 atoms): 31 to 87 s each on one H100.", "r²SCAN relaxations in our DFT code, of a guest on the host's site, 4 runs (108 atoms): 160 to 410 s each on 8 vCPUs (AMD EPYC 9755).", "r²SCAN relaxation of an element's crystal in our DFT code, 2 runs (1 to 2 atoms): 8 to 12 s each on 8 vCPUs (AMD EPYC).", "PBEsol relaxation of an element's crystal in our DFT code, 2 runs (1 to 2 atoms): 6 to 9 s each on 8 vCPUs (AMD EPYC).", "RPBE relaxation of an element's crystal in our DFT code, 2 runs (1 to 2 atoms): 7 to 8 s each on 8 vCPUs (AMD EPYC).", "searches for lower electronic states, and single points in r²SCAN, PBEsol and RPBE, in our DFT code, 2 runs (108 atoms): 33 to 41 s each on one H200."]}